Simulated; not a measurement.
{"formula": "RbTlAu2I4", "space_group": "I222", "property": "spin–orbit splittings at the band edges", "method": {"name": "r²SCAN with spin–orbit coupling", "program": "dft", "known_error": "In our tests on 11 semiconductors with no atom heavier than tellurium, r²SCAN's split-off energies were typically 5% under the measured ones (in Carrier and Wei, arXiv:cond-mat/0403409), while its gaps are usually too narrow, and its spin splittings have had only one test against measurement (Sakano et al., arXiv:1205.3005)."}, "notes": ["The bands, and so the gap, were made self-consistent with spin–orbit coupling, with no atom moved.", "Coordinates of k are in the reciprocal axes of the conventional cell.", "The remaining notes are on the crystal's structure and ground state.", "In our tests on compounds of Rh, Ir, Pd, Pt or Au with oxygen or a halogen, the gap in r²SCAN+rVV10 was typically 30 to 50% narrower than HSE06's, which may itself be too wide.", "With spin–orbit coupling a gap in r²SCAN+rVV10 is usually too narrow, so it needn't be nearer the real one than the gap without."], "structure": {"cell": {"a": 8.374, "b": 8.588, "c": 8.462}, "sites": [["Rb", "2a", 0, 0, 0], ["Tl", "2c", 0, 0, 0.5], ["Au", "4j", 0, 0.5, 0.1749], ["I", "8k", 0.2189, 0.2915, 0.7804]], "relaxed_in": "r²SCAN+rVV10", "starting_structure": "a calculated one from the Alexandria database"}, "values": {"r²SCAN_gap_without_the_coupling_eV": 2.57, "r²SCAN_gap_with_the_coupling_eV": 2.25, "valence_top_at": "near k = (0.83, 0, 0)", "conduction_bottom_at": "near k = (0, 0, 0.92)", "valence_spin_splitting_meV": 85, "valence_spin_splitting_coefficient_α_eV_Å": 0.44, "conduction_spin_splitting_meV": 120, "conduction_spin_splitting_coefficient_α_eV_Å": 0.99}, "ground_state": {"method": "r²SCAN+rVV10", "program": "dft", "energy_above_hull_meV_per_atom": 44, "magnetic_order": "none"}, "notes_on_the_results": {"notes": ["Without the coupling, neither edge is a threefold level that lies clear of the other bands, so no split-off energy is given.", "Spins at the valence edge: the band's two branches lie 85 meV apart. The edge lies 0.125 Å⁻¹ from the zone-boundary point k = (0, 1, 0), where time reversal makes them meet, and 46 meV higher than the band there. Near that point they part by 2αk, with a linear coefficient α of 0.44 eV Å along [1 0 0] and 0.09 across it. The spins keep mostly to one axis, along [1 0 0]. Their component along it makes up 93% of their squared length, with each direction of k weighted by its splitting squared. Rashba's pattern makes up 0% of the spins' squared length, with the same weights.", "Spins at the conduction edge: the band's two branches lie 118 meV apart. The edge lies 0.062 Å⁻¹ from the zone-boundary point k = (0, 1, 0), where time reversal makes them meet, and 33 meV lower than the band there. Near that point they part by 2αk, with a linear coefficient α of 0.99 eV Å along [0 0 1], 0.88 along [0 1 0], and next to nothing at right angles to both. The spins keep mostly to one axis, along [0 1 0]. Their component along it makes up 95% of their squared length, with each direction of k weighted by its splitting squared. But the spin–orbit field that splits the branches keeps less to one axis than the spins do, since they follow it more fully along some axes than along others. The field's share, which is the largest α² over the sum of α² along α's three principal axes, is 56%, and counts as the overall share. Rashba's pattern makes up 0% of the spins' squared length, with the same weights."]}, "run_times": {"this_property": ["r²SCAN single point, 2 runs (8 atoms): 7 s (3×3×3 k-mesh) and 18 s (5×5×5 k-mesh) on 4 vCPUs (Intel Xeon).", "r²SCAN single point with band energies, 3 runs (8 atoms, 3×3×3 k-mesh): from 15 s (bands at 15 k-points) to 32 s (bands at 56 k-points) on 4 vCPUs (Intel Xeon), summing to 74 s.", "r²SCAN+SOC single point with band energies (8 atoms, 3×3×3 k-mesh, with a search for the band edges over many further k-points): 23 s on 16 vCPUs (AMD EPYC).", "Together these used 13 vCPU-minutes."]}}